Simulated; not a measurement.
{"material": "amorphous Hf₅₂Si₂₆La₂₂ oxide", "family": "amorphous high-κ oxides", "design": {"base": "Hf", "second": "Si", "second_percent": 26, "third": "La", "third_percent": 22, "fourth": null, "fourth_percent": 0, "nitrogen": 0}, "nominal_atomic_percent": {"Hf": 17.99, "La": 7.61, "O": 65.4, "Si": 9.0}, "method": "One cell of this glass, which learned potentials quenched from the melt and DFT then relaxed. One cell's values scatter about the glass's. Springs kept the hot anions from pairing. So fast a quench leaves more disorder than a real glass has, and the composition may really crystallise or unmix. VASP then calculated the cells in r²SCAN+rVV10 at one k-point, without spin. A cell counts as relaxed if no force is over 0.15 eV/Å. A learned potential proposes how the ions follow a strain or a field, and directions in which it slides are pinned. That can leave one cell's modulus a fifth too high. The moduli are Voigt's averages, an upper bound. Neighbours are counted within 1.32 times the cation's usual distance to its three nearest anions, and their means are over the cations. The mean bond length averages each kind of bond's median. The formation energy is from the elements' crystals and molecules, whose runs had their own cutoff and k-meshes, with no correction. The electrons' responses are plain r²SCAN's. The spectrum is of independent electrons on a finer mesh, with the empty bands raised by HSE06's shift. Tauc's line is fitted where α is 30,000 to 200,000 per cm, and no gap is given where it ends well below the cells' lowest transitions. The index is at 633 nm, from ε∞ in a finite field, with that spectrum's dispersion.", "check_against_measurements": {"summary": "Against measurements on dense films and bulk glasses of oxides and oxynitrides, this method's mean error, and its root-mean-square error in a change, were: density 1% low and 5% (45 cases); Young's modulus 18% low and 21% (29 cases); index 1% high and 3% (34 cases); dielectric constant κ 3% low and 37% (76 cases); Tauc gap 13% low and 23% (31 cases, and 1 with no value). Over amorphous materials of all sorts, they were 1% high and 2% for 50 bond lengths, and 1% high and 13% for 53 coordination numbers. No formation energy or thermal conductivity was compared.", "properties": {"density": {"bar": "met", "least_change_taken_as_resolved": "12%"}, "Young's modulus": {"bar": "missed, with an error in a change of 21% (23% among films), against a bar of 11% and 64% for predicting no change", "least_change_taken_as_resolved": "26%"}, "refractive index": {"bar": "missed, with an error in a change of 4.1% among films, against a bar of 3.5% and 19% for predicting no change", "least_change_taken_as_resolved": "7%"}, "dielectric constant κ": {"bar": "missed, with an error in a change of 37% (45% among films), against a bar of 15% and 90% for predicting no change", "least_change_taken_as_resolved": "57%"}, "Tauc gap": {"bar": "missed, with an error in a change of 23%, against a bar of 9% and 39% for predicting no change", "least_change_taken_as_resolved": "26%"}, "mean bond length": {"bar": "missed, with an error in a change of 2.7% among films, against a bar of 2% and 22% for predicting no change", "least_change_taken_as_resolved": "4%"}, "mean coordination number": {"bar": "missed, with an error in a change of 13% (15% among films), against a bar of 10% and 69% for predicting no change", "least_change_taken_as_resolved": "17%"}}}, "atoms_in_the_cell": {"Hf": 18, "La": 8, "O": 66, "Si": 9}, "density_g_per_cm3": 6.902, "youngs_modulus_gpa": 113.604, "mean_coordination": 5.857, "mean_bond_length_angstrom": 2.136, "formation_energy_ev_per_atom": -3.561, "static_dielectric_constant": 16.194, "refractive_index": 1.938, "tauc_gap_ev": 5.819, "bulk_modulus_gpa": 93.394, "shear_modulus_gpa": 43.786, "electronic_dielectric_constant": 3.665, "hse06_gap_between_levels_at_gamma_ev": 5.559, "failures": [], "structure_from_the_learned_potential": {"cubic_cell_side_angstrom": 11.096, "positions_angstrom": {"Hf": [[1.304, 10.945, 4.239], [5.451, 10.464, 7.88], [3.425, 8.819, 2.58], [7.071, 3.175, 3.603], [2.36, 10.239, 7.337], [10.364, 5.924, 8.529], [0.753, 7.992, 5.812], [10.923, 2.531, 6.361], [2.357, 5.252, 1.825], [9.317, 2.778, 9.835], [7.352, 5.37, 9.703], [3.095, 2.427, 6.609], [7.009, 9.786, 0.496], [1.691, 3.929, 9.776], [9.449, 8.018, 0.668], [4.921, 0.288, 4.633], [5.914, 8.347, 5.292], [0.647, 0.979, 9.499]], "La": [[3.749, 5.982, 7.927], [1.526, 8.252, 10.041], [6.444, 3.082, 7.152], [8.839, 10.808, 4.163], [8.671, 8.71, 8.267], [3.55, 0.719, 0.614], [6.773, 6.437, 2.153], [10.092, 3.169, 2.197]], "O": [[5.717, 4.884, 3.705], [5.609, 8.279, 0.827], [0.877, 10.031, 5.947], [7.713, 4.24, 5.449], [4.486, 10.709, 2.818], [6.153, 0.468, 0.407], [7.124, 0.562, 8.072], [1.257, 5.797, 8.951], [2.838, 3.718, 8.037], [8.196, 9.365, 1.985], [4.673, 1.272, 7.062], [6.561, 10.208, 4.728], [2.289, 1.989, 10.165], [2.885, 0.915, 4.908], [9.633, 6.13, 4.947], [0.915, 4.717, 3.198], [2.229, 8.23, 7.308], [4.875, 6.513, 5.725], [0.939, 10.167, 8.775], [10.165, 3.584, 4.74], [1.594, 3.456, 5.515], [1.027, 10.994, 0.082], [1.098, 4.601, 0.502], [8.626, 9.5, 10.521], [4.41, 3.986, 5.926], [10.584, 7.583, 7.303], [9.625, 0.798, 8.918], [7.909, 6.859, 0.073], [11.006, 1.113, 4.978], [5.83, 5.22, 8.406], [2.069, 8.853, 4.082], [3.499, 9.485, 0.314], [3.696, 10.518, 8.818], [6.006, 2.41, 2.09], [2.736, 7.152, 1.584], [5.827, 9.444, 9.771], [4.351, 9.911, 6.137], [10.824, 11.034, 2.647], [10.415, 7.462, 10.042], [9.512, 4.766, 10.036], [9.287, 7.005, 2.472], [3.845, 3.972, 1.505], [6.458, 8.792, 7.223], [7.616, 7.637, 4.423], [3.89, 7.544, 9.731], [6.032, 1.91, 4.845], [8.536, 1.815, 3.298], [5.262, 2.672, 10.763], [8.934, 2.017, 6.771], [0.085, 2.94, 8.636], [3.158, 5.16, 4.013], [9.025, 10.464, 6.668], [8.047, 2.352, 0.321], [0.23, 8.829, 1.131], [7.559, 3.426, 9.07], [4.945, 7.996, 3.521], [3.54, 4.776, 10.243], [10.197, 8.57, 4.503], [8.21, 4.421, 2.488], [1.362, 6.083, 5.592], [10.725, 2.14, 11.092], [1.542, 1.259, 7.368], [2.079, 10.589, 2.25], [5.971, 5.106, 0.236], [8.342, 6.471, 8.349], [9.984, 4.553, 6.985]], "Si": [[1.635, 4.838, 4.648], [4.668, 4.161, 0.113], [4.616, 5.178, 4.825], [4.658, 8.618, 10.608], [6.504, 2.049, 0.62], [8.681, 0.637, 7.574], [9.264, 4.683, 5.514], [9.196, 7.387, 4.043], [0.623, 10.352, 1.489]]}}, "structure_relaxed_by_dft": {"cubic_cell_side_angstrom": 11.066, "positions_angstrom": {"Hf": [[1.3, 10.892, 4.239], [5.449, 10.436, 7.861], [3.44, 8.799, 2.561], [7.065, 3.177, 3.578], [2.371, 10.177, 7.341], [10.319, 5.916, 8.498], [0.761, 7.955, 5.802], [10.895, 2.518, 6.338], [2.337, 5.237, 1.824], [9.291, 2.767, 9.76], [7.312, 5.365, 9.687], [3.082, 2.403, 6.592], [6.983, 9.765, 0.514], [1.647, 3.909, 9.76], [9.428, 8.011, 0.67], [4.916, 0.298, 4.634], [5.903, 8.312, 5.293], [0.654, 0.954, 9.458]], "La": [[3.694, 5.945, 7.886], [1.528, 8.162, 10.029], [6.431, 3.083, 7.126], [8.801, 10.815, 4.146], [8.643, 8.692, 8.278], [3.542, 0.736, 0.582], [6.753, 6.451, 2.161], [10.058, 3.254, 2.112]], "O": [[5.694, 4.872, 3.682], [5.578, 8.249, 0.837], [0.908, 9.983, 5.957], [7.693, 4.256, 5.424], [4.503, 10.674, 2.814], [6.149, 0.48, 0.41], [7.115, 0.552, 8.076], [1.237, 5.784, 8.939], [2.788, 3.704, 8.009], [8.147, 9.306, 2.013], [4.686, 1.259, 7.011], [6.539, 10.178, 4.749], [2.286, 1.996, 10.135], [2.876, 0.915, 4.888], [9.657, 6.12, 4.922], [0.884, 4.728, 3.194], [2.234, 8.167, 7.306], [4.841, 6.494, 5.71], [0.964, 10.101, 8.791], [10.134, 3.556, 4.72], [1.593, 3.415, 5.475], [1.03, 11.024, 0.109], [1.042, 4.606, 0.52], [8.622, 9.51, 10.524], [4.379, 3.963, 5.9], [10.542, 7.57, 7.284], [9.629, 0.77, 8.879], [7.871, 6.876, 0.06], [10.959, 1.061, 5.001], [5.801, 5.207, 8.387], [2.073, 8.81, 4.073], [3.486, 9.455, 0.309], [3.708, 10.521, 8.821], [5.98, 2.44, 2.066], [2.742, 7.128, 1.56], [5.833, 9.421, 9.755], [4.334, 9.873, 6.129], [10.804, 10.993, 2.654], [10.368, 7.442, 10.01], [9.474, 4.754, 10.002], [9.289, 6.996, 2.462], [3.776, 3.897, 1.491], [6.445, 8.755, 7.223], [7.611, 7.609, 4.432], [3.897, 7.514, 9.686], [6.062, 1.902, 4.83], [8.532, 1.839, 3.25], [5.244, 2.668, 10.705], [8.897, 2.025, 6.769], [0.088, 2.923, 8.583], [3.138, 5.139, 3.984], [8.989, 10.422, 6.637], [8.04, 2.376, 0.309], [0.244, 8.808, 1.118], [7.52, 3.419, 9.055], [4.947, 7.963, 3.518], [3.493, 4.761, 10.218], [10.188, 8.573, 4.491], [8.172, 4.457, 2.469], [1.381, 6.041, 5.621], [10.707, 2.176, 11.03], [1.553, 1.223, 7.366], [2.095, 10.554, 2.258], [5.923, 5.098, 0.253], [8.305, 6.452, 8.317], [9.963, 4.539, 6.964]], "Si": [[1.623, 4.816, 4.638], [4.626, 4.141, 0.112], [4.594, 5.162, 4.803], [4.651, 8.59, 10.575], [6.496, 2.064, 0.602], [8.66, 0.626, 7.549], [9.251, 4.677, 5.489], [9.19, 7.384, 4.034], [0.64, 10.331, 1.49]]}}, "run_times": ["melt and quench on the learned potential PET-MAD-S 1.6 (with VASP's single points, to correct its pressure), 6 runs (96 to 101 atoms): 4,659 to 8,753 s each on 4 vCPUs (AMD EPYC, Intel Xeon).", "r²SCAN+rVV10 relaxation in VASP, 6 runs (96 to 101 atoms): 465 to 3,992 s each on 16 vCPUs (AMD EPYC).", "r²SCAN response to a field in VASP, 4 runs (96 to 101 atoms): 1,265 to 2,604 s each on 16 vCPUs (AMD EPYC, Intel Xeon).", "r²SCAN+rVV10 force constants in VASP, 4 runs (96 to 101 atoms): 680 to 2,619 s each on 16 vCPUs (AMD EPYC, Intel Xeon).", "r²SCAN+rVV10 elastic constants in VASP, 6 runs (96 to 101 atoms): 1,608 to 3,398 s each on 16 vCPUs (AMD EPYC, Intel Xeon).", "HSE06 levels in VASP, 4 runs (96 to 101 atoms): 178 to 371 s each on 16 vCPUs (AMD EPYC, Intel Xeon).", "r²SCAN optical spectrum in VASP, 4 runs (96 to 101 atoms): 970 to 1,232 s each on 16 vCPUs (AMD EPYC, Intel Xeon)."]}